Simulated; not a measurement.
{"formula": "Tb2S3", "space_group": "Pnma", "property": "point defect", "of": {"defect": "Cl on S's site", "site": ["S", "4c", 0.2724, 0.25, 0.1961]}, "method": {"name": "r²SCAN supercell at one k-point, searched from several starting structures in PBEsol, corrected for its size, and set against HSE06's band edges", "program": "VASP 6.6.1, with our DFT code for the band edges and the permittivity, and pydefect 0.10.1 for the correction"}, "notes": ["Charges from +1 to −1 were calculated, in a supercell of 60 atoms whose images lie 10.5 Å apart. There, at one mean-value k-point, away from Γ, VASP relaxed twelve defect structures with PBEsol, and then, with r²SCAN, the best at each charge that the defect held. A relaxation stops, often at its first step in the second functional, once it is predicted to gain under 4 meV more in the first or 8 meV in the second, and that gain is counted. One that runs out of steps may have up to 50 meV left. The size correction (after Kumagai and Oba) uses a static permittivity of 16.9 to 18.4 by axis. Of three sites it is on the one that is lowest at a charge of +1, by 0.46 and 0.47 eV in PBEsol. Its other charges were started only there, and on another site its levels may differ.", "Aligned by the mean electrostatic potential, HSE06's valence-band top lies 0.35 eV below r²SCAN's, and its conduction-band bottom 0.08 eV above r²SCAN's, whose gap is 0.90 eV with the supercell's settings. The 4f electrons of Tb are held in the core, so any band edge, level or trapping that they would bring is left out. Unless it is said below, a deep level stays put while those edges move, so its depth changes by that edge's shift.", "Cl₂ is taken as no richer than at 1000 K and 1 bar, and all else is at 0 K.", "Only the nearest neighbours are listed, so longer bonds may be left out.", "The remaining notes are on the crystal's structure and ground state.", "Tb is calculated as trivalent, with its 4f electrons held in the core, so their moment and levels are left out. Its PAW file is pslibrary's, regenerated with an added f projector that was set by agreement with VASP."], "caution": "Some of these results are doubtful; see the notes after them.", "values": {"host_band_gap_eV": 1.32, "stable_charges": [1, 0], "transition_levels": [{"charges": "+1/0", "above_valence_band_eV": 1.3, "below_conduction_band_eV": 0.02, "kind": "shallow donor"}], "formation_energy_with_fermi_level_at_valence_band_top_eV": {"+1": -1.79, "0": -0.49}, "formation_energy_with_fermi_level_in_mid_gap_eV": -1.13, "growth_for_these_energies": {"favours_the_defect": "most", "chemical_potentials_from_elements_at_0_K_eV": {"Cl": -2.84, "S": -2.54}, "in_equilibrium_with": ["solid Tb₅S₇ from the Materials Project", "solid TbSCl (structure by analogy)"]}}, "structure": {"cell": {"a": 10.676, "b": 3.886, "c": 10.503}, "sites": [["Tb", "4c", 0.01, 0.25, 0.1866], ["Tb", "4c", 0.1919, 0.25, 0.504], ["S", "4c", 0.1193, 0.25, 0.9444], ["S", "4c", 0.2724, 0.25, 0.1961], ["S", "4c", 0.454, 0.25, 0.8731]], "relaxed_in": "r²SCAN", "starting_structure": "a calculated one from the Materials Project"}, "ground_state": {"method": "r²SCAN", "program": "our DFT code", "energy_above_hull_meV_per_atom": 0, "magnetic_order_without_4f_moments": "none"}, "notes_on_the_results": {"notes": ["Its formation energy is below zero at every Fermi level, so either the crystal takes up this defect in bulk, or a competing phase that would limit it isn't listed.", "The level (+1/0) is shallow: no deeper state of its electron was found by a search that began in PBEsol, and a hydrogen-like model with a calculated band mass of 0.45 free-electron masses binds it by roughly 0.02 eV.", "At a charge of +1, it has 4 Tb at 2.87 to 2.99 Å and 5 S at 3.05 to 3.47 Å, where S had 5 Tb at 2.80 to 3.35 Å and 5 S at 3.11 to 3.58 Å (of which 1 Tb is now 3.57 Å away).", "At a charge of −1 the extra electrons spread widely from each of the search's usual starting structures that settled in PBEsol, whose conduction band lies too low. So four distorted starting structures were relaxed again at a k-point where that band lies 0.85 eV higher. None gave a settled structure with those electrons localised in the gap. A DX centre isn't ruled out.", "The remaining notes are on the crystal's structure and ground state.", "At its size, the gap in r²SCAN is typically 20 to 40% too narrow, by our tests, and can be under half the real one."], "on_the_method": {"known_error": "Twenty donors' levels were 0.15 eV from measured ones on average, but the seven deeper than 0.1 eV were 0.4 off and the worst 1.4; formation energies were 0.5 eV off for Schottky and Frenkel pairs, nearly all in halides, and a like calculation of neutral oxygen vacancies was 0.8 eV off."}}, "run_times": {"this_property": ["Our DFT code, r²SCAN single point (20 atoms, 24 k-points): 10 s on 4 vCPUs (AMD EPYC).", "Our DFT code, HSE06 single point (20 atoms, 32 k-points): 84 s on 32 vCPUs (AMD EPYC).", "Our DFT code, r²SCAN single point with band energies (20 atoms, 48 k-points, bands at 4 k-points): 20 s on 4 vCPUs (AMD EPYC).", "Our DFT code, r²SCAN DFPT Γ-point phonons, permittivity and Born charges with their ground state (20 atoms, 72 k-points, 432-point k-mesh for the field's response in a reduced basis): 13 min on 16 vCPUs (AMD EPYC).", "pydefect, finite-size charge corrections, 11 runs: 2 to 3 s each on 4 vCPUs (AMD EPYC), summing to 30 s.", "Its runs, timed or not, include those on the perfect crystal, and any on an element, but not those behind its hull of competing phases."]}}